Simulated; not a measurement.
{"formula": "Y6Ni2Ag", "space_group": "Immm", "property": "electric field gradients and quadrupole couplings", "method": {"name": "r²SCAN", "program": "our DFT code", "known_error": "In our tests on 74 crystals, 83 quadrupole couplings of various elements lay typically 10% from the measured ones, and within 25% four times in five, though small ones can be far off."}, "notes": ["The gradients are for atoms at rest. Vzz is the tensor's principal value of largest size. A coupling is the size of eQVzz/h, for the isotope's tabulated quadrupole moment Q (Stone, IAEA, INDC(NDS)-0833, 2021). A site's number counts its element's sites in the structure's order."], "caution": "Some of these results are doubtful; see the notes after them.", "structure": {"cell": {"a": 9.413, "b": 9.637, "c": 9.884}, "sites": [["Y", "8l", 0, 0.3065, 0.2375], ["Y", "8m", 0.1906, 0, 0.1733], ["Y", "8n", 0.2825, 0.3204, 0], ["Ni", "4g", 0, 0.1514, 0], ["Ni", "4i", 0, 0, 0.3828], ["Ag", "2b", 0, 0.5, 0.5], ["Ag", "2d", 0.5, 0, 0.5]], "relaxed_in": "r²SCAN", "starting_structure": "a calculated one from the Alexandria database"}, "values": {"sites": {"Y1": {"Vzz_1e21_V_per_m2": 3.71, "asymmetry": 0.75}, "Y2": {"Vzz_1e21_V_per_m2": 1.86, "asymmetry": 0.12}, "Y3": {"Vzz_1e21_V_per_m2": -6.6, "asymmetry": 0.2}, "Ni1": {"Vzz_1e21_V_per_m2": 5.33, "asymmetry": 0.8, "Vzz_axis": "along c", "isotope": "61Ni", "quadrupole_coupling_size_MHz": 20.9, "highest_NQR_line_MHz": 11.5}, "Ni2": {"Vzz_1e21_V_per_m2": -3.27, "asymmetry": 0.61, "Vzz_axis": "along b", "isotope": "61Ni", "quadrupole_coupling_size_MHz": 12.8, "highest_NQR_line_MHz": 6.78}, "Ag1": {"Vzz_1e21_V_per_m2": -3.72, "asymmetry": 0.97}, "Ag2": {"Vzz_1e21_V_per_m2": -6.87, "asymmetry": 0.63}}}, "ground_state": {"method": "r²SCAN", "program": "our DFT code", "energy_above_hull_meV_per_atom": 13, "magnetic_order": "none"}, "notes_on_the_results": {"notes": ["By Löwdin's projections, Ni1's d orbitals hold 8.89 electrons, and dxy + dx²−y² − (dxz + dyz)/2 − dz² is +0.01, with z along the axis of Vzz; Ni2's d orbitals hold 8.89 electrons, and dxy + dx²−y² − (dxz + dyz)/2 − dz² is 0.00, with z along the axis of Vzz. These counts move charge from anions to cations, so they compare only between sites with like neighbours, and to about 0.03 electron. A positive imbalance makes Vzz more positive, but uneven p orbitals, which aren't counted, often outweigh it.", "The gradient at Ni1 and Ni2 is less sure than the known error says. In our repeats of gradients over 0.3 × 10²¹ V/m² that passed our other checks, our DFT code's and VASP's sizes differed by over a quarter at 17 of 48 sites of Ni and 12 of 44 of Ir, against 4% of all others.", "At Y1, Y2, Y3, Ag1 and Ag2, a coarser mesh of k-points may change the gradient by up to a quarter, or by 0.04 × 10²¹ V/m² where it is small.", "Where the asymmetry is near 1, Vzz's sign and axis say little."]}, "run_times": {"this_property": ["Our DFT code, r²SCAN single point with electric field gradients, 2 runs (18 atoms): 19 s (6×6×6 k-mesh) and 21 s (500 k-points) on 16 vCPUs (AMD EPYC).", "Our DFT code, r²SCAN single point (18 atoms, 6×6×6 k-mesh): 18 s on 16 vCPUs (AMD EPYC).", "Together these used 15 vCPU-minutes."]}}